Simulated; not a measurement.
{"formula": "Y5Mg4Al", "space_group": "P4/mmm", "property": "surface energy and work function", "of": {"face": "(1 0 0)", "terminations": ["Mg4Al, with 5 Y at 1.87 Å beneath it as cut", "5 Y, with Mg4Al at 1.87 Å beneath it as cut"]}, "method": {"name": "r²SCAN on a slab", "program": "dft", "known_error": "In our r²SCAN tests on four faces of Fe and Ni, work functions were 0.25 to 1.0 eV too low, and Fe's mean surface energy matched measurement; other magnets' are untested."}, "notes": ["The slab was started in the crystal's magnetic order, and no other was tried at the face.", "The surface stress is rough: in our test on one face of a metal, it went from 0.8 to 1.9 N/m with the mesh and the thickness.", "The cut breaks 22.3 Y–Mg (3.28 to 3.30 Å), 7.0 Y–Y (3.74 Å) and 5.6 Y–Al (3.17 Å) bonds per nm², for the two new faces together.", "The slab's two sides differ, so its energy and stress are their means, and any pair of numbers is in the order of the terminations.", "The slab is bare and stoichiometric. A learned potential (PET-OMat) chose its cut and starting positions, from which r²SCAN relaxed it, with its middle held. A reconstruction may have been missed, and no other thickness was tried."], "caution": "The crystal's structure or ground state is in some doubt; see the notes after the results.", "values": {"mean_surface_energy_J_per_m2": 1.11, "work_function_eV": [3.58, 3.06], "mean_tensile_surface_stress_averaged_over_directions_N_per_m": 1.3, "outer_atoms_move_out_from_slab_middle_A": [{"Mg": 0.11, "Al": -0.31}, {"Y": -0.1}]}, "structure": {"cell": {"a": 3.74, "c": 19.149}, "sites": [["Y", "1a", 0, 0, 0], ["Y", "2g", 0, 0, 0.2054], ["Y", "2g", 0, 0, 0.4089], ["Mg", "2h", 0.5, 0.5, 0.1029], ["Mg", "2h", 0.5, 0.5, 0.3065], ["Al", "1d", 0.5, 0.5, 0.5]], "relaxed_in": "r²SCAN", "starting_structure": "a calculated one from the Alexandria database", "slab": {"atoms": 30, "thickness_A": 11.2, "surface_cell": {"a": 3.74, "b": 19.15, "gamma": 90.0}}}, "ground_state": {"method": "r²SCAN", "program": "dft", "energy_above_hull_meV_per_atom": 9, "magnetic_order": "ferromagnetic", "kind_of_order_is_decided_in_this_method": false}, "notes_on_the_results": {"notes": ["The remaining notes are on the crystal's structure and ground state.", "The magnetic order is undecided, since the lowest states are too close to rank with confidence. DFT often gives a metal weak moments that the real one lacks, so this one's may not be real."]}, "run_times": {"this_property": ["The learned potential PET-OMat, first guess at the structure, which DFT may not use (10 atoms): 9 s on 4 vCPUs (Intel Xeon).", "The learned potential PET-OMat, screening and relaxations of candidate slabs, 3 runs (at most 96 atoms): from 33 s (1 face) to 2.6 min (15 faces) on 16 vCPUs, summing to 3.8 min.", "r²SCAN relaxation in a fixed cell, 4 runs (spin-polarised, cell with vacuum): from 15 s (10 atoms, 100 k-points, 4 steps) to 5.2 min (30 atoms, 20 k-points, 6 steps) on 16 vCPUs, summing to 9.6 min.", "r²SCAN single point, 7 runs (spin-polarised): from 15 s (10 atoms, 900 k-points) to 4.5 min (30 atoms, 45 k-points, cell with vacuum) on 16 vCPUs, summing to 9.6 min.", "Together these used 6.1 vCPU-hours.", "These runs were for 4 cuts of its faces together."]}}